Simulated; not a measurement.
{"formula": "CsCl", "space_group": "Pm-3m", "property": "the optical frequencies, with the atoms that move in each", "method": {"name": "lattice dynamics at Γ, starting from the crystal as relaxed in MS2", "program": "VASP 6.6.1", "run_in": "MS2", "as_run": ["VASP calculated the vibrations at Γ from displacements in MS2, for the relaxed crystal."], "in_general": "The harmonic frequencies at the zone centre of the primitive cell are calculated in the ground state's own method and magnetic order, for a metal or an insulator. They leave out the longitudinal shift, anharmonicity and the rest of the zone, so they can't show that a crystal is stable. Against 15 or more crystals' measurements, r²SCAN's and HSE06's highest frequency was typically 2 or 3% off, more if soft. Our DFT code gives the force constants, or VASP the forces on displaced atoms, from which our own scripts take them. The scripts impose the crystal's symmetry and the acoustic sum rule, and find the modes."}, "notes": ["VASP calculated the vibrations at Γ from displacements in MS2, for the relaxed crystal."], "structure": {"cell": {"a": 4.141}, "sites": [["Cs", "1a", 0, 0, 0], ["Cl", "1b", 0.5, 0.5, 0.5]], "relaxed_in": "MS2", "starting_structure": "a measured one from the Crystallography Open Database"}, "values": {"lowest_optical_vibration_at_Γ_in_cm⁻¹": 89, "highest_vibration_at_Γ_without_the_longitudinal_shift_in_cm⁻¹": 89}, "notes_on_the_results": {"notes": ["Optical vibrations at Γ in cm⁻¹: 89 (×3). Its kinetic energy is 79% Cl and 21% Cs. In a polar crystal these are the transverse frequencies.", "Each element's frequency in cm⁻¹, if one of its atoms moved in every primitive cell, all in step, with the other atoms held, as a root mean square over sites and directions: Cs 41 and Cl 79. The root mean square of all the frequencies at Γ, with the three acoustic ones as zero, is 63 cm⁻¹."]}, "run_times": {"this_calculation": ["VASP, MS2 forces in one displaced cell for Γ phonons, 2 runs (2 atoms, 128 k-points): 24 to 27 s each on 16 vCPUs."]}}